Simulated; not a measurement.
{"formula": "Ni2PtSn", "space_group": "P4/mmm", "property": "optical response and colour of a metal", "method": {"name": "r²SCAN", "program": "dft", "known_error": "In our tests on 21 metals, its reflectance near 633 nm missed the measured one by 4 percentage points in the median, but by 19 to 28 in copper, TiN and AuAl₂, and in an earlier test by 38 in VN."}, "notes": ["The spectrum is that of independent particles, without local fields or spin–orbit coupling. The free electrons' damping isn't calculated, but taken as 0.1 eV. The transitions between bands are smeared by 0.1 eV, and their lifetimes, which would smooth peaks and dips, are left out.", "A reflectance is a flat surface's at normal incidence, and the colour is that of its mirror reflection in daylight. They and ε are means over polarisations. The film is free-standing and has that mean ε, and the sunlight is AM1.5G. The sphere is far smaller than the wavelength, and a value for a range is a mean over photon energy.", "The lowest plasmon is taken as the first energy at which ε₁ rises through zero with an ε₂ under 2, or under 5 if that zero is sharp. The strongest peak of energy loss can lie far higher. Over 8 eV ε₁ often grazes zero, so the plasmon can be many eV wide, and another zero could have counted. Its energy hasn't been tested against measurement."], "values": {"unscreened_plasma_energy_of_free_electrons_eV": 2.41, "least_unscreened_plasma_energy_over_polarisations_eV": 2.25, "polarisation_of_plasmon_and_onset": "none, as they are those of the mean ε", "lowest_plasmon_eV": 15.68, "interband_onset_eV": null, "reflectance_percent": {"450 nm": 52, "550 nm": 66, "633 nm": 68, "650 nm": 68}, "permittivity_at_633_nm": {"ε1": -13, "ε2": 30}, "interband_ε2": {"0.5 eV": 22, "0.75 eV": 46, "1 eV": 60, "1.25 eV": 64, "1.5 eV": 54, "2 eV": 28, "3 eV": 12, "5 eV": 7.5}, "plasmonic_quality_−ε1/ε2_at_633_nm": 0.42, "colour_CIELAB": {"L*": 85, "a*": -2, "b*": 11, "C*": 12}, "sunlight_absorbed_by_an_opaque_piece_percent": 36, "daylight_through_a_10_nm_film_percent": 20, "width_of_hyperbolic_range_eV": 0.0, "absorption_of_a_small_sphere_in_water_um2_per_um3": {"400 to 700 nm": 16, "700 to 1350 nm": 2.5}, "mean_interband_ε2_from_800_to_2500_nm": 53}, "structure": {"cell": {"a": 3.866, "c": 3.712}, "sites": [["Ni", "2e", 0, 0.5, 0.5], ["Pt", "1a", 0, 0, 0], ["Sn", "1c", 0.5, 0.5, 0]], "relaxed_in": "r²SCAN", "starting_structure": "a calculated one from the Open Quantum Materials Database"}, "ground_state": {"method": "r²SCAN", "program": "dft", "energy_above_hull_meV_per_atom": 41, "magnetic_order": "none"}, "notes_on_the_results": {"notes": ["The free electrons' plasma energy is 2.41 eV (2.5 across c and 2.2 along c). The mean ε₁ first rises through zero at 0.29 eV, but with an ε₂ of 38 that is too damped to count as a plasmon. The lowest zero that is sharp, or has little loss, is the plasmon at 15.68 eV.", "Up to 8 eV, the mean ε₂ of the transitions between bands has a local peak of 64 at 1.2 eV. It is already over 1 at 0.3 eV, the lowest energy that is looked at, so no onset is given. A clear window, in which it stays under 1 just above the plasmon, is looked for only where the plasmon lies under 5 eV.", "At 633 nm, depending on the polarisation, it reflects 67% across c and 70% along c, a contrast of 3 points.", "The absorption of a small sphere of it in water has no strong, clear peak between 0.5 and 5 eV, but rises to 54 μm² per μm³ by 5 eV. The sphere's plasmon needs ε₁ near −3.5 and a small ε₂.", "From 3.40 eV to 3.87 eV, ε₁ is negative for one polarisation and positive for another, and that is the widest of several such stretches. But to count as hyperbolic it has to be larger in size than ε₂ in both, and no such range is 0.05 eV wide. Within that stretch it comes nearest at 3.64 eV, where ε is −2.6 + 10i across c and 1.1 + 9.8i along c."]}, "run_times": {"this_property": ["r²SCAN single point with independent-particle optics (4 atoms, 1,024 k-points, 33 empty bands, k·p interpolation between the k-points): 3.8 min on 4 vCPUs (AMD EPYC)."]}}